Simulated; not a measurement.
{"formula": "Cu2HgSnTe4", "space_group": "I-42m", "property": "point defect", "of": {"defect": "Sn on Cu's site"}, "method": {"name": "HSE06 supercell at one k-point, with the atoms held where r²SCAN+rVV10 left them after a search in PBEsol, and corrected for its size", "program": "VASP 6.6.1, with our DFT code for the band gap and the permittivities, our DFT code for the step to the valence-band top, and pydefect 0.10.1 for the correction", "known_error": "This sort of defect wasn't checked systematically, but donors' levels deeper than 0.1 eV were 0.3 eV from measured ones on average, and anion vacancies' 0.5 eV; those tests had no host whose gap r²SCAN closes. Any check of this hybrid's levels against measurement, here or in the notes, used r²SCAN's step from the supercell's highest filled level to the valence-band top. None was repeated with the hybrid's own step, which is used here. That step is calculated in our DFT code, and is taken to be the same in VASP."}, "notes": ["Charges from +3 to +1 were calculated, in a supercell of 48 atoms whose images lie 11.6 Å apart. There, at one mean-value k-point, away from Γ, VASP relaxed nine defect structures with PBEsol, and then, with r²SCAN+rVV10, the best at each charge that the defect held. A relaxation stops, often at its first step in the second functional, once it is predicted to gain under 4 meV more in the first or 8 meV in the second, and that gain is counted. One that runs out of steps may have up to 50 meV left. The size correction (after Kumagai and Oba) uses a static permittivity of 13.0 to 14.7 by axis, from our DFT code's perturbation theory with r²SCAN. That functional gives this crystal next to no gap, so the permittivity is a rough one, from a coarse k-mesh that avoids the points of high symmetry, and with the response to a field in HSE06.", "A shallow level's depth isn't the hybrid's own, since the model takes its mass and permittivity from the study in r²SCAN.", "The remaining notes are on the crystal's structure and ground state.", "r²SCAN+rVV10 puts Cu's and Ag's filled d levels too high, so such a compound's gap is typically 0.6 to 1.1 eV too narrow, and can close."], "caution": "Some of these results are doubtful; see the notes after them.", "values": {"host_band_gap_eV": 0.39, "stable_charges": [1, 0], "further_charges_may_be_stable": true, "transition_levels": [{"charges": "+1/0", "above_valence_band_eV": 0.39, "below_conduction_band_eV": 0.0, "kind": "shallow donor"}]}, "structure": {"cell": {"a": 6.22, "c": 12.295}, "sites": [["Cu", "4d", 0, 0.5, 0.25], ["Hg", "2a", 0, 0, 0], ["Sn", "2b", 0, 0, 0.5], ["Te", "8i", 0.2476, 0.2476, 0.3574]], "relaxed_in": "r²SCAN+rVV10", "starting_structure": "a calculated one from the Materials Project"}, "ground_state": {"method": "r²SCAN+rVV10", "program": "our DFT code", "energy_above_hull_meV_per_atom": 2, "magnetic_order": "none"}, "notes_on_the_results": {"notes": ["VASP then ran HSE06 on three of the defect's structures and on the perfect cell, with the atoms held. Those are the states that were stable in r²SCAN or might become so, and the hybrid hasn't tested any other charge. The valence-band top is the perfect cell's highest level, moved by HSE06's own step from its k-point to the true top, and the gap of 0.4 eV is HSE06's by our DFT code. Spin–orbit coupling is left out, and may narrow that gap by up to a few tenths of an eV. The step from the perfect cell's highest filled level to the valence-band top is 0.19 eV, by two HSE06 runs in our DFT code on r²SCAN+rVV10's structures: the perfect supercell at its one k-point, and the crystal's own cell on a k-mesh. Having only one k-point shifts that level, usually downwards through the exact exchange, and counting the step from it cancels that error.", "As the Fermi level rises through the gap, the defect's charge goes from +1 to 0. (+1/0) is shallow: no supercell had that charge, and a hydrogen-like model with a calculated band mass of 0.15 free-electron masses binds it by under 0.01 eV. No negative state was found to be stable in the gap.", "Counting from the valence-band top, the study from r²SCAN+rVV10's energies, in the same gap, has (+2/+1) at 0.00 eV; (+1/0) shallow, under 0.01 eV from the conduction-band bottom by a hydrogen-like model.", "At a charge of +1, it has 3 Te at 2.88 to 3.00 Å, 1 Cu at 2.90 Å, 1 Hg at 3.20 Å and 1 Sn at 3.34 Å, where Cu had 4 Te at 2.57 Å (of which 1 Te is now 4.24 Å away), and lies 1.9 Å off the site.", "No run was made at a charge of 0, so a deeper state there isn't ruled out. No run was made at a negative charge, since the search stops where PBEsol shows no level of the defect's own for more electrons, so such a state isn't ruled out. Not every starting structure settled in the search for a distortion that traps an electron at a charge of +3, so a lower state at a charge of +2 may have been missed.", "With so narrow a gap in r²SCAN the bands are far from parabolic, so the band mass is rough, and so is a shallow level's depth. Only the nearest neighbours are listed, so longer bonds may be left out."]}, "run_times": {"this_property": ["Our DFT code, r²SCAN single point, 2 runs (8 atoms): 10 s (36 k-points) and 32 s (392 k-points) on 4 vCPUs (Intel Xeon).", "Our DFT code, r²SCAN single point with band energies, 2 runs (8 atoms, 200 k-points): 13 s (bands at 100 k-points) and 20 s (bands at 301 k-points) on 16 vCPUs (AMD EPYC).", "Our DFT code, r²SCAN single point with band energies, 2 runs (8 atoms): 13 s (75 k-points, bands at 4 k-points) and 23 s (200 k-points, bands at 7 k-points) on 4 vCPUs (Intel Xeon).", "Our DFT code, HSE06 single point with band energies, 2 runs (8 atoms, 75 k-points): 35 s (bands at 1 k-point) and 80 s (bands at 3 k-points) on 16 vCPUs (AMD EPYC).", "Our DFT code, HSE06 single point (8 atoms, 75 k-points): 46 s on 16 vCPUs (AMD EPYC).", "Our DFT code, r²SCAN DFPT permittivity and Born charges with their ground state, stopped by an error (8 atoms, 32 k-points): 17 s on 16 vCPUs (AMD EPYC).", "Our DFT code, HSE06 DFPT permittivity and Born charges with their ground state (8 atoms, 32 k-points): 32 min on 16 vCPUs (AMD EPYC).", "Our DFT code, r²SCAN DFPT Γ-point phonons with their ground state (8 atoms, 32 k-points): 43 min on 4 vCPUs (Intel Xeon).", "pydefect, finite-size charge corrections, 21 runs: 2 to 4 s each on 4 vCPUs (AMD EPYC), summing to 58 s.", "Our DFT code, HSE06 single point of the perfect supercell for the step to the valence-band top (48 atoms, 1 k-point): 22 s on 16 vCPUs (Intel Xeon).", "Our DFT code, HSE06 single point with band edges for the step to the valence-band top (8 atoms, 100 k-points): 26 s on 16 vCPUs (Intel Xeon).", "Its runs, timed or not, include those on the perfect crystal, and the semilocal search for the defect's structures."]}}